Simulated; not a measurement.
{"formula": "TiRu", "space_group": "Pm-3m", "property": "core-level shift in X-ray photoemission", "of": {"line": "Ti 2p", "reference": "titanium, in space group 194"}, "method": {"name": "r²SCAN without spin–orbit coupling, with a core electron lifted to the Fermi level on one atom in a supercell of 32 atoms, and the valence electrons relaxed (ΔSCF). Our own script subtracts the reference crystal's result", "program": "VASP 6.6.1", "known_error": "In our tests on 43 lines of metals it missed the measured shifts by 0.3 eV on average, and Pd's and Pt's in intermetallics were about 0.6 too high."}, "notes": ["A positive shift is a higher binding energy than the reference's. The initial-state part is from the level's depth in the ground state, and the screening part is positive where the hole is screened less well than in the reference. Satellites, vibrations and surfaces are left out.", "The level's depth is from the crystal's own cell, and the screening part from two runs of the supercell with the same settings, with the hole and without. There the hole's atom is a species of its own, and the others may have softer PAW files.", "The reference was calculated at its measured structure."], "structure": {"cell": {"a": 3.066}, "sites": [["Ti", "1a", 0, 0, 0], ["Ru", "1b", 0.5, 0.5, 0.5]], "relaxed_in": "r²SCAN", "starting_structure": "a measured one from the Crystallography Open Database"}, "values": {"binding_energy_from_the_fermi_level_eV": 454.5, "binding_energy_shift_eV": 0.7, "initial_state_part_eV": 0.44, "screening_part_eV": 0.26, "counted_from": "the Fermi level", "reference_counted_from": "the Fermi level"}, "ground_state": {"method": "r²SCAN", "program": "our DFT code", "energy_above_hull_meV_per_atom": 0, "magnetic_order": "none"}, "run_times": {"this_property": ["VASP, r²SCAN ground state with its core levels, 2 runs (2 atoms): 29 s (6,750 k-points) and 37 s (6,776 k-points) on 16 vCPUs (AMD EPYC).", "VASP, r²SCAN ΔSCF core-level binding energy from a ground state and a core-hole run, 2 runs (4×4×4 k-mesh): 3.5 min (32 atoms) and 8.3 min (36 atoms) on 16 vCPUs (AMD EPYC).", "Together these used 3.4 vCPU-hours.", "Its runs, timed or not, include those on its reference."]}}